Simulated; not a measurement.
{"formula": "YCu4In", "space_group": "F-43m", "property": "Bader charges", "method": {"name": "r²SCAN, with Bader's analysis of the density", "program": "our DFT code", "known_error": "In our tests on over 100 crystals, our DFT code's and VASP's mean charges of an element differed by 0.01 e in the median, and by about 0.3 e at most, in perchlorates, where our DFT code's match a calculation with all the electrons."}, "notes": ["A Bader charge is not an oxidation state: in a salt it's usually smaller, and in an alloy it also counts how the atoms share the space.", "Our own script averages the atoms' charges, and gives any maximum of the density on a bond between two like atoms of a non-metal or metalloid to those atoms.", "Electrons between the atoms, as in an electride, count as an atom's unless the density has a maximum there."], "caution": "The crystal's structure or ground state is in some doubt; see the notes after the results.", "structure": {"cell": {"a": 7.178}, "sites": [["Y", "4a", 0, 0, 0], ["Cu", "16e", 0.6245, 0.6245, 0.6245], ["In", "4c", 0.25, 0.25, 0.25]], "relaxed_in": "r²SCAN", "starting_structure": "a calculated one from the Materials Project"}, "values": {"mean_charges_e": {"Y": 1.64, "Cu": -0.37, "In": -0.15}, "mean_basin_volumes_Å3": {"Y": 14.4, "Cu": 14.4, "In": 20.6}}, "ground_state": {"method": "r²SCAN", "program": "our DFT code", "energy_above_hull_meV_per_atom": 0, "magnetic_order": "none"}, "notes_on_the_results": {"notes": ["The remaining notes are on the crystal's structure and ground state.", "The ground state's bands, in r²SCAN, touch or overlap only slightly, and that functional can close a real gap."]}, "run_times": {"this_property": ["Our DFT code, r²SCAN single point with Bader charges (6 atoms, 1,024 k-points): 13 s on 4 vCPUs (Intel Xeon)."]}}